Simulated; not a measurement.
{"formula": "Ga3AlP4", "space_group": "P-43m", "property": "core-level shift in X-ray photoemission", "of": {"line": "P 2p", "reference": "CoP, in space group 62"}, "method": {"name": "r²SCAN without spin–orbit coupling, with a core electron taken out of one atom in a supercell of 32 atoms, and the valence electrons relaxed (ΔSCF). Our own script subtracts the reference crystal's result", "program": "VASP 6.6.1, with our DFT code and pydefect 0.10.1 for a charged supercell's images", "known_error": "In our tests on 31 lines of mostly covalent crystals with a gap and no oxygen or halogen, it missed the measured shifts by 0.3 eV on average, usually too high, and by about 0.9 in diamond, AlN and ZnS, while in ionic oxides most shifts were about 1 eV too high."}, "notes": ["The hole leaves the supercell charged. The screening part includes a correction of +0.27 eV for its periodic images, with the electrons' permittivity of 8.8 that our DFT code gives in r²SCAN.", "Counted from the valence band's top, as the known error's measurements of such crystals are too, a shift tells as much of that top as of the atom's charge. Counted from the Fermi level, as most spectra are, the line would lie higher by up to that top's real distance from the conduction band. The top is r²SCAN's, whose error differs between kinds of state, so a small shift between two crystals with unlike tops may be the functional's.", "A positive shift is a higher binding energy than the reference's. The initial-state part is from the level's depth in the ground state, and the screening part is positive where the hole is screened less well than in the reference. Satellites, vibrations and surfaces are left out.", "The level's depth is from the crystal's own cell, and the screening part from two runs of the supercell with the same settings, with the hole and without. There the hole's atom is a species of its own, and the others may have softer PAW files.", "The reference was calculated at its measured structure.", "The remaining notes are on the crystal's structure and ground state.", "The gap in r²SCAN is typically 20 to 30% too narrow, by our tests."], "values": {"binding_energy_from_the_valence_band_top_eV": 127.74, "binding_energy_shift_eV": -1.76, "initial_state_part_eV": -2.31, "screening_part_eV": 0.55, "counted_from": "the valence band's top", "reference_counted_from": "the Fermi level"}, "structure": {"cell": {"a": 5.46}, "sites": [["Ga", "3c", 0, 0.5, 0.5], ["Al", "1a", 0, 0, 0], ["P", "4e", 0.25, 0.25, 0.25]], "relaxed_in": "r²SCAN", "starting_structure": "an ordered model of a disordered alloy, made by putting other elements into a structure from the Materials Project or the Crystallography Open Database and relaxing it with the learned potential PET-OMat"}, "ground_state": {"method": "r²SCAN", "program": "our DFT code", "energy_above_hull_meV_per_atom": 3, "magnetic_order": "none"}, "run_times": {"this_property": ["Our DFT code, r²SCAN DFPT permittivity and Born charges with their ground state (8 atoms, 108 k-points, 256-point k-mesh for the density and further k-points of its own for the field's response): 27 s on 4 vCPUs (AMD EPYC).", "pydefect, image-charge correction: 3 s on 4 vCPUs (AMD EPYC).", "Its runs, timed or not, include those on its reference."]}}